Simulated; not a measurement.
{"formula": "La2Mg4RhPt", "space_group": "Amm2", "property": "plasma frequency and Fermi velocity", "method": {"name": "r²SCAN", "program": "The DFT code and BoltzTraP2 26.3.1", "known_error": "In our tests on 28 metals, its plasma frequencies missed the measured ones by 13% in the median and were mostly too high, most of all in the magnets Fe and FeSn, at 1.7 and 2.6 times the measured."}, "notes": ["BoltzTraP2 interpolated the bands from 1328 irreducible k-points. The sums over the Fermi surface are at 300 K, without spin–orbit coupling. The plasma frequency is Drude's, unscreened. All electrons are taken to have one mean free path λ, which isn't calculated. Correlations that make electrons heavier are left out."], "structure": {"cell": {"a": 8.298, "b": 4.321, "c": 10.366}, "sites": [["La", "2a", 0, 0, 0], ["La", "2b", 0.5, 0, 0.1158], ["Mg", "4c", 0.1934, 0, 0.7127], ["Mg", "4c", 0.3025, 0, 0.3971], ["Rh", "2a", 0, 0, 0.2658], ["Pt", "2b", 0.5, 0, 0.8305]], "relaxed_in": "r²SCAN", "starting_structure": "a calculated one from the Open Quantum Materials Database"}, "values": {"plasma_frequency_eV": 3.24, "rms_fermi_velocity_1e5_m_per_s": 4.05, "resistivity_times_mean_free_path_1e-16_ohm_m2": 20.2, "lowest_plasma_frequency_eV": 2.38, "highest_plasma_frequency_eV": 3.94, "resistivity_times_mean_free_path_along_best_axis_1e-16_ohm_m2": 13.9, "resistivity_times_mean_free_path_along_worst_axis_1e-16_ohm_m2": 35.2}, "ground_state": {"method": "r²SCAN", "program": "dft", "energy_above_hull_meV_per_atom": 0, "magnetic_order": "none"}, "notes_on_the_results": {"notes": ["The plasma frequency is 3.94 eV along b, 3.20 along a and 2.38 along c, with a root mean square of 3.24. On their own k-mesh, these sums have 0.57 states per eV and atom at the Fermi level.", "The resistivity times λ is 13.9 × 10⁻¹⁶ Ω m² along b, 20.7 along a and 35.2 along c, with a harmonic mean of 20.2."]}, "run_times": {"this_property": ["r²SCAN single point with band energies (8 atoms, 240 k-points, bands at 88 k-points): 28 s on 4 vCPUs (AMD EPYC).", "r²SCAN single point with band energies, 6 runs (8 atoms, 240 k-points): from 14 s (bands at 200 k-points) to 30 s (bands at 320 k-points) on 16 vCPUs (AMD EPYC), summing to 2.2 min.", "BoltzTraP2, band interpolation and Boltzmann transport, 4 runs (8 atoms, 5 bands): from 3 s (200 irreducible k-points) to 9 s (1,328 irreducible k-points) on 4 vCPUs (AMD EPYC), summing to 20 s.", "Together these used 39 vCPU-minutes."]}}